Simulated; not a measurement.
{"formula": "Na4SbO5", "space_group": "I4", "property": "magnetic ground state among collinear orders", "method": {"name": "r²SCAN", "program": "dft", "known_error": "On insulators without a U in our tests, it told rightly whether a magnet has a net moment or is an antiferromagnet in 124 of 135, missed measured ordered moments by 0.4 μB on average, and gave an order to 9 of 22 that really have none. Its competing phases and elements may have used any of our builds. Put on one zero, their energies agreed within 0.13 meV per atom in nine of ten, but about one magnetic run in fifty ended in another state."}, "notes": ["The moments are spins alone, and a site's is that within a sphere whose radius is about 0.4 of its atom's shortest bond.", "A label such as O2 counts that element's sites, in the structure's order.", "The values with spin–orbit coupling rest on a further run, with no atom moved and the spins started along c. All the others leave it out.", "By the formula's charges, its anions' p bands have holes, which r²SCAN tends to spread too far. A real crystal would probably trap those, on single anions or between two, and so have a wider gap."], "caution": "Some of these results are doubtful; see the notes after them.", "structure": {"cell": {"a": 7.281, "c": 4.828}, "sites": [["Na", "8c", 0.0874, 0.2989, 0], ["Sb", "2a", 0, 0, 0.4572], ["O", "2a", 0, 0, 0.0586], ["O", "8c", 0.0768, 0.2544, 0.5179]], "relaxed_in": "r²SCAN", "starting_structure": "a calculated one from the Alexandria database"}, "values": {"magnetic_order": "ferromagnetic", "kind_of_order_is_decided_in_this_method": false, "net_moment_μB_per_formula_unit": 1.0, "magnetisation_T": 0.091, "site_moments_μB": {"O2": 0.23}, "with_spin_orbit": {"sizes_of_spin_moments_μB": {"O": {"from": 0.0, "to": 0.23}}, "net_spin_moment_μB_per_formula_unit": 1.0}, "without_it_on_the_same_k_points": {"sizes_of_spin_moments_μB": {"O": {"from": 0.0, "to": 0.23}}, "net_spin_moment_μB_per_formula_unit": 1.0}, "list_of_orders": [{"order": "parallel spins", "energy_meV_per_magnetic_atom": 0}, {"order": "spins opposed in none of the O2–O2 pairs at 2.74 Å, half at 3.49 Å and half at 3.75 Å", "energy_meV_per_magnetic_atom": 0.4}, {"order": "spins opposed in none of the O2–O2 pairs at 2.74 Å, 3/4 at 3.49 Å and 1/4 at 3.75 Å", "energy_meV_per_magnetic_atom": 0.4}, {"order": "spins opposed in none of the O2–O2 pairs at 2.74 Å, half at 3.49 Å and all at 3.75 Å", "energy_meV_per_magnetic_atom": 0.5}]}, "ground_state": {"method": "r²SCAN", "program": "dft", "energy_above_hull_meV_per_atom": 100}, "notes_on_the_results": {"notes": ["By their coarse meshes of k-points, the list's energies can be several meV off.", "The magnetic order is undecided, since the lowest states are too close to rank with confidence. One of them has opposed spins and no net moment, and the values are for another.", "This is the lowest state found from 13 collinear starts. The list's distances and energies, per magnetic atom, are from rougher runs with fewer k-points, on the structure relaxed from parallel spins. With the full k-points, and relaxed only where that promised a gain, the best other state lies 0.4 meV per magnetic atom higher. The gap depends on the order: in r²SCAN and on the same k-points, another state, with opposed spins and no net moment, has a gap that is 0.19 eV wider. The list leaves out further states, from +0.5 up. The atoms that count as magnetic here are 4/5 of the O."]}}